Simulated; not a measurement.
{"formula": "Ni4Pt5", "space_group": "I4/mmm", "property": "electric field gradients and quadrupole couplings", "method": {"name": "r²SCAN", "program": "our DFT code", "known_error": "These runs use our DFT code's usual PAW data, as the ground state did."}, "notes": ["The gradients are for atoms at rest. Vzz is the tensor's principal value of largest size. A coupling is the size of eQVzz/h, for the isotope's tabulated quadrupole moment Q (Stone, IAEA, INDC(NDS)-0833, 2021). A site's number counts its element's sites in the structure's order.", "Spin–orbit coupling is left out, which can move the gradients at and beside Pt. In our tests it moved some heavy elements' by next to nothing, and Bi's in Bi₂Se₃ by over half.", "The gradients are those of the magnetic state, whose order, uneven filling of the orbitals or slight distortion can give a site a gradient or an asymmetry that the structure's symmetry forbids. Where it makes a site's atoms differ, the largest is given. An NQR line leaves out the hyperfine field of that order, which would split it.", "The remaining notes are on the crystal's structure and ground state.", "r²SCAN can give a metal moments that are too large, or that the real one lacks, and can choose the wrong order."], "caution": "Some of these results are doubtful; see the notes after them.", "values": {"sites": {"Ni": {"Vzz_1e21_V_per_m2": -3.67, "asymmetry": 0.84, "isotope": "61Ni", "quadrupole_coupling_size_MHz": 14.4, "highest_NQR_line_MHz": 7.99}, "Pt1": {"Vzz_1e21_V_per_m2": -8.59, "asymmetry": 0.0, "Vzz_axis": "along c"}, "Pt2": {"Vzz_1e21_V_per_m2": -4.79, "asymmetry": 0.32, "Vzz_axis": "at right angles to c"}}}, "structure": {"cell": {"a": 7.958, "c": 3.851}, "sites": [["Ni", "8i", 0.344, 0, 0], ["Pt", "2a", 0, 0, 0], ["Pt", "8h", 0.3288, 0.3288, 0]], "relaxed_in": "r²SCAN", "starting_structure": "a calculated one from the Alexandria database"}, "ground_state": {"method": "r²SCAN", "program": "our DFT code", "energy_above_hull_meV_per_atom": 52, "magnetic_order": "ferromagnetic"}, "notes_on_the_results": {"notes": ["By Löwdin's projections in our DFT code, Pt1's d orbitals hold 9.01 electrons, and dxy + dx²−y² − (dxz + dyz)/2 − dz² is +0.09, with z along the axis of Vzz; Pt2's d orbitals hold 9.02 electrons, and dxy + dx²−y² − (dxz + dyz)/2 − dz² is +0.06, with z along the axis of Vzz. These counts move charge from anions to cations, so they compare only between sites with like neighbours, and to about 0.03 electron. A positive imbalance makes Vzz more positive, but uneven p orbitals, which aren't counted, often outweigh it.", "The gradient at Pt1 and Pt2 is what is left of large parts that cancel.", "The gradient at Ni is less sure than the known error says. In our repeats of gradients over 0.3 × 10²¹ V/m² that passed our other checks, our DFT code's and VASP's sizes differed by over a quarter at 17 of 48 sites of Ni, against 4% of the sites of most other elements.", "At Ni, a coarser mesh of k-points may change the gradient by up to a quarter, or by 0.04 × 10²¹ V/m² where it is small.", "We haven't compared a gradient at Pt1 and Pt2 with measurement, so the known error doesn't cover it.", "Where the asymmetry is near 1, Vzz's sign and axis say little.", "The remaining notes are on the crystal's structure and ground state.", "Another structure of this formula, one from Alexandria in space group C2/m, lies 12 meV per atom below the crystal."]}, "run_times": {"this_property": ["Our DFT code, r²SCAN single point with electric field gradients (9 atoms, 3,993 k-points, spin-polarised): 2.4 min on 16 vCPUs (Intel Xeon).", "Our DFT code, r²SCAN single point with electric field gradients on a coarser k-mesh as a check (9 atoms, 1,536 k-points, spin-polarised): 1.8 min on 4 vCPUs (Intel Xeon).", "Our DFT code, r²SCAN single point (9 atoms, 1,296 k-points, spin-polarised): 62 s on 16 vCPUs (AMD EPYC).", "Together these used 61 vCPU-minutes."]}}